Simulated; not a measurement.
{"material": "amorphous HfO₂ on monolayer MoTe₂", "family": "amorphous insulators on monolayer channels", "design": {"channel": "MoTe2", "host": "Hf", "guest": null, "share": 0.3, "nitrogen": 0}, "what": "one periodic stack of amorphous HfO₂ and monolayer MoTe₂, with two interfaces", "formula": "Hf45Mo12H8O94Te24", "method": "A stack is periodic, with one perfect trigonal prismatic sheet of 12 formula units between the two faces of a film of the insulator. The film was melted and quenched alone by the learned potential PET-MAD, with every mass set to 25 u, and four hydrogens on each face, which extra anions balance (two H₂O in an oxide). Restraints kept it within 21 Å, the anions apart, and each hydrogen on an anion near its face. That potential, with D3's dispersion, laid the sheet on the film and set the stack's height. Then r²SCAN+rVV10 relaxed its atoms for up to about eight steps at Γ, and r²SCAN at one other k-point lined up the sheet and the film's middle by the potentials at their atoms. The insulator's edges are medians over 6 cells of the glass alone, which PET-MAD quenched and r²SCAN relaxed. They are from PBE0 with 1/ε∞ of exact exchange, in one snapshot of PET-MAD's zero-point and 300 K vibrations. The sheet is cut from the 2H crystal, as r²SCAN+rVV10 relaxes that. Its edges are the free sheet's in HSE06, each moved as spin–orbit coupling moves r²SCAN's. The code is our DFT code, but for the crystal, the spin–orbit shifts and the glass's ε∞, which are VASP's.", "check_against_measurements": {"summary": "This method failed its check, against 20 barriers for holes by photoemission on MoS₂ and WS₂ of one or more layers. A change of insulator was 1.31 eV off (root mean square), where 0.5 was allowed and predicting no change gives 1.28. The values were 1.0 eV off, and the worst, one each of TiO₂ and ZnO, 2.5 eV. Three changes of channel on silica were 0.95 eV off, against 0.57. Six conduction edges by internal photoemission were from 0.4 eV too low to 1.4 eV too high. These figures are from before hydrogen was tethered to the anions in the melt. The channel's gap, which the barrier for electrons subtracts, is unchecked, as are the density, the permittivity and the bonds.", "properties": {}}, "caveats": ["The barriers rest on the dipoles of the film's faces, which the potential and the assumed amount of hydrogen set, and the standard errors leave that out. The potential feels no long-range field, and nothing keeps a film unpolarised. So a stack's barriers are for the film's middle, between faces whose own can differ by 2 eV. An insulator that is grown on a sheet may meet it quite differently, and its screening of the sheet's gap isn't included.", "A stack has a gap if r²SCAN gives it over 0.3 eV at its one k-point. The others are averaged in, and the mean is unsound if they are the majority.", "By our own rule, a cell is partly crystallised if its cations' strongest Bragg peak is over half a perfect crystal's. Glassy ones have 0.15 to 0.4 of it, and some lie between.", "The hybrid's gaps of these glasses can miss those of real films by about 2 eV either way. Silica's is 9.9 eV against a measured 8.9 (Afanas'ev and Stesmans, 2000).", "The quick quench leaves defects in some films, such as molecules of water, or silicon with under four anions."], "this_stack": {"electron_barrier_ev": 1.983, "hole_barrier_ev": 2.877, "r2scan_gap_at_one_k_point_ev": 1.496}, "mean_of_all_stacks": {"electron_barrier_ev": 1.716, "hole_barrier_ev": 3.143, "percent_with_a_gap": 100.0}, "partly_crystallised": false, "strongest_bragg_peak_of_the_cations": 0.299, "closest_pair_across_without_hydrogen": {"atoms": "Te–O", "angstrom": 3.1}, "hydrogens_on_no_anion": 0, "quench_ps": 13.8, "structure_from_learned_potential": {"lattice_angstrom": [[12.271, 0.0, 0.0], [-6.135, 10.627, 0.0], [0.0, 0.0, 25.333]], "sites_fractional": [["Mo", 0.1554, 0.6648, 0.0682], ["Te", 0.8248, 0.3335, 0.9988], ["Te", 0.8214, 0.3314, 0.1393], ["Mo", 0.3215, 0.9984, 0.0681], ["Te", 0.9879, 0.6641, 0.9975], ["Te", 0.9889, 0.6656, 0.1393], ["Mo", 0.1538, 0.1636, 0.0683], ["Te", 0.8226, 0.8321, 0.9969], ["Te", 0.8216, 0.8314, 0.1391], ["Mo", 0.3217, 0.4988, 0.0684], ["Te", 0.9891, 0.166, 0.9971], ["Te", 0.9885, 0.1643, 0.1397], ["Mo", 0.4893, 0.8334, 0.0666], ["Te", 0.1553, 0.498, 0.9974], ["Te", 0.1565, 0.4993, 0.1398], ["Mo", 0.489, 0.3324, 0.0681], ["Te", 0.1546, 0.9978, 0.9971], ["Te", 0.1554, 0.9981, 0.1392], ["Mo", 0.656, 0.6649, 0.0675], ["Te", 0.3196, 0.331, 0.9982], ["Te", 0.3214, 0.3305, 0.1384], ["Mo", 0.8226, 0.9993, 0.0678], ["Te", 0.4884, 0.664, 0.9967], ["Te", 0.4909, 0.6686, 0.1372], ["Mo", 0.655, 0.1656, 0.0681], ["Te", 0.3206, 0.8312, 0.9968], ["Te", 0.3234, 0.8323, 0.1384], ["Mo", 0.8211, 0.499, 0.0689], ["Te", 0.4869, 0.1648, 0.9973], ["Te", 0.4886, 0.1657, 0.1389], ["Mo", 0.9888, 0.8319, 0.0682], ["Te", 0.6555, 0.4977, 0.9969], ["Te", 0.6542, 0.4991, 0.1396], ["Mo", 0.9904, 0.3319, 0.0691], ["Te", 0.6567, 0.0002, 0.9963], ["Te", 0.6549, 0.9985, 0.1383], ["Hf", 0.3974, 0.0778, 0.6789], ["O", 0.0411, 0.143, 0.3499], ["O", 0.9672, 0.3561, 0.3697], ["O", 0.525, 0.2975, 0.4819], ["O", 0.9797, 0.2576, 0.4529], ["Hf", 0.4435, 0.0906, 0.4488], ["Hf", 0.8096, 0.0922, 0.6253], ["O", 0.888, 0.8765, 0.7289], ["Hf", 0.9492, 0.0616, 0.7327], ["Hf", 0.2462, 0.5474, 0.6531], ["Hf", 0.4721, 0.9567, 0.5766], ["O", 0.9165, 0.9901, 0.4456], ["O", 0.829, 0.7658, 0.5405], ["Hf", 0.1712, 0.942, 0.5267], ["O", 0.5055, 0.542, 0.3523], ["O", 0.7118, 0.8029, 0.3849], ["O", 0.4208, 0.9117, 0.6665], ["Hf", 0.5671, 0.8838, 0.6958], ["O", 0.1774, 0.255, 0.5271], ["O", 0.0639, 0.6483, 0.4178], ["Hf", 0.2272, 0.1414, 0.3586], ["O", 0.4185, 0.538, 0.6565], ["O", 0.2602, 0.9123, 0.4443], ["O", 0.4296, 0.0639, 0.8572], ["O", 0.3283, 0.6788, 0.3576], ["Hf", 0.9009, 0.9618, 0.3588], ["O", 0.9036, 0.7446, 0.6524], ["O", 0.897, 0.7748, 0.3851], ["O", 0.2487, 0.4661, 0.7272], ["O", 0.0265, 0.4995, 0.5232], ["O", 0.0652, 0.4255, 0.6355], ["O", 0.2929, 0.2014, 0.8127], ["O", 0.1234, 0.0657, 0.717], ["O", 0.6142, 0.5456, 0.7118], ["O", 0.6944, 0.6422, 0.6156], ["O", 0.7344, 0.4857, 0.5356], ["Hf", 0.8576, 0.6343, 0.5834], ["O", 0.5738, 0.9836, 0.7635], ["O", 0.58, 0.1787, 0.7074], ["O", 0.6046, 0.382, 0.631], ["Hf", 0.3651, 0.5569, 0.3916], ["O", 0.4602, 0.1184, 0.6052], ["O", 0.3841, 0.7067, 0.7096], ["Hf", 0.6811, 0.7923, 0.5658], ["Hf", 0.7859, 0.2138, 0.3914], ["O", 0.5715, 0.3204, 0.7902], ["Hf", 0.0838, 0.8205, 0.4015], ["O", 0.1472, 0.3109, 0.8623], ["O", 0.7262, 0.6076, 0.4462], ["O", 0.4896, 0.9491, 0.4169], ["Hf", 0.4018, 0.6392, 0.5133], ["O", 0.3719, 0.5656, 0.8153], ["O", 0.6087, 0.7535, 0.7369], ["Hf", 0.0252, 0.4811, 0.4412], ["O", 0.0388, 0.7317, 0.5566], ["Hf", 0.7387, 0.7315, 0.6892], ["Hf", 0.4, 0.4049, 0.2932], ["O", 0.5176, 0.0782, 0.517], ["O", 0.1242, 0.5851, 0.7189], ["Hf", 0.9522, 0.4446, 0.6915], ["O", 0.0317, 0.8603, 0.4724], ["O", 0.8283, 0.2599, 0.6516], ["O", 0.2724, 0.5697, 0.5716], ["O", 0.7712, 0.0507, 0.7095], ["Hf", 0.1, 0.3071, 0.386], ["O", 0.8926, 0.0759, 0.8105], ["O", 0.0915, 0.228, 0.7634], ["Hf", 0.4542, 0.5751, 0.7366], ["Hf", 0.9106, 0.3675, 0.5773], ["Hf", 0.1054, 0.1784, 0.5955], ["O", 0.0927, 0.9656, 0.3587], ["O", 0.7346, 0.273, 0.5553], ["O", 0.5279, 0.3527, 0.2868], ["Hf", 0.6976, 0.6262, 0.3632], ["Hf", 0.5191, 0.4883, 0.6107], ["O", 0.9055, 0.5089, 0.6221], ["O", 0.728, 0.0743, 0.4642], ["O", 0.2137, 0.6943, 0.6337], ["O", 0.2597, 0.4142, 0.3395], ["Hf", 0.0543, 0.885, 0.6888], ["Hf", 0.8853, 0.1014, 0.4943], ["O", 0.7534, 0.6532, 0.2906], ["O", 0.9489, 0.2179, 0.5673], ["O", 0.2717, 0.2231, 0.2913], ["Hf", 0.5735, 0.2743, 0.5622], ["O", 0.7744, 0.0396, 0.3708], ["O", 0.401, 0.2386, 0.6975], ["Hf", 0.3234, 0.3813, 0.8408], ["O", 0.8359, 0.387, 0.4439], ["O", 0.6873, 0.8399, 0.646], ["Hf", 0.6376, 0.9043, 0.4244], ["Hf", 0.6022, 0.3639, 0.7149], ["O", 0.2208, 0.9268, 0.6579], ["O", 0.1151, 0.0238, 0.5806], ["Hf", 0.1699, 0.6754, 0.5559], ["Hf", 0.5811, 0.2749, 0.3421], ["O", 0.0842, 0.7791, 0.7334], ["O", 0.4653, 0.7287, 0.4384], ["Hf", 0.4969, 0.2508, 0.8559], ["O", 0.4, 0.1571, 0.3757], ["O", 0.3892, 0.4885, 0.4681], ["Hf", 0.2421, 0.7894, 0.7045], ["O", 0.2363, 0.2539, 0.4182], ["O", 0.9384, 0.3055, 0.7406], ["Hf", 0.2516, 0.2599, 0.7227], ["O", 0.508, 0.8167, 0.5519], ["O", 0.6673, 0.3003, 0.8846], ["O", 0.3993, 0.4003, 0.7659], ["O", 0.3963, 0.5085, 0.235], ["Hf", 0.3336, 0.3013, 0.4904], ["O", 0.6718, 0.4444, 0.3765], ["O", 0.2229, 0.2906, 0.6482], ["O", 0.5276, 0.6122, 0.5542], ["Hf", 0.2236, 0.5788, 0.7845], ["O", 0.4443, 0.3693, 0.8865], ["Hf", 0.0001, 0.2842, 0.8155], ["O", 0.6893, 0.8275, 0.4852], ["O", 0.268, 0.6959, 0.488], ["O", 0.7903, 0.2239, 0.8181], ["Hf", 0.7402, 0.1947, 0.7377], ["O", 0.6227, 0.0044, 0.6265], ["O", 0.2996, 0.1105, 0.4931], ["O", 0.1867, 0.4787, 0.4266], ["O", 0.2294, 0.8293, 0.3523], ["O", 0.074, 0.4692, 0.8233], ["O", 0.2847, 0.8741, 0.5548], ["O", 0.6196, 0.2132, 0.4163], ["O", 0.9634, 0.0902, 0.6531], ["O", 0.2881, 0.7652, 0.7945], ["O", 0.8723, 0.9172, 0.2833], ["O", 0.7805, 0.3928, 0.7247], ["O", 0.4332, 0.3449, 0.5616], ["O", 0.8063, 0.987, 0.5613], ["Hf", 0.4189, 0.9465, 0.8035], ["O", 0.7114, 0.2331, 0.3249], ["O", 0.3328, 0.9773, 0.7484], ["Hf", 0.7008, 0.4294, 0.4572], ["Hf", 0.8346, 0.7964, 0.4623], ["Hf", 0.3239, 0.7869, 0.4151], ["H", 0.9152, 0.9772, 0.2556], ["H", 0.355, 0.5563, 0.2418], ["H", 0.2153, 0.7726, 0.3235], ["H", 0.8007, 0.7364, 0.2751], ["H", 0.2215, 0.1267, 0.8263], ["H", 0.6863, 0.2795, 0.9187], ["H", 0.7487, 0.255, 0.8426], ["H", 0.8065, 0.0292, 0.822]]}, "structure_after_r2scan": {"lattice_angstrom": [[12.271, 0.0, 0.0], [-6.135, 10.627, 0.0], [0.0, 0.0, 25.333]], "sites_fractional": [["Mo", 0.1289, 0.6708, 0.0661], ["Te", 0.8104, 0.3514, 0.0033], ["Te", 0.8073, 0.349, 0.1343], ["Mo", 0.3058, 0.0254, 0.0649], ["Te", 0.9719, 0.6802, 0.9931], ["Te", 0.9742, 0.6839, 0.1396], ["Mo", 0.1276, 0.1694, 0.0645], ["Te", 0.8073, 0.8494, 0.9986], ["Te", 0.8081, 0.8499, 0.1321], ["Mo", 0.3067, 0.5263, 0.066], ["Te", 0.9723, 0.1831, 0.9922], ["Te", 0.9733, 0.1798, 0.1389], ["Mo", 0.4837, 0.8514, 0.0644], ["Te", 0.1403, 0.5152, 0.993], ["Te", 0.1421, 0.5168, 0.1398], ["Mo", 0.4827, 0.3505, 0.0659], ["Te", 0.1397, 0.0148, 0.9913], ["Te", 0.1405, 0.0158, 0.1383], ["Mo", 0.6305, 0.6728, 0.0658], ["Te", 0.3052, 0.3497, 0.9989], ["Te", 0.3025, 0.3455, 0.1318], ["Mo", 0.806, 0.0263, 0.0653], ["Te", 0.4737, 0.6824, 0.9926], ["Te", 0.4749, 0.6871, 0.1373], ["Mo", 0.6297, 0.172, 0.0664], ["Te", 0.3045, 0.8476, 0.9979], ["Te", 0.3069, 0.8498, 0.132], ["Mo", 0.8062, 0.5272, 0.0675], ["Te", 0.4741, 0.1845, 0.9937], ["Te", 0.4719, 0.1824, 0.1387], ["Mo", 0.9851, 0.8492, 0.0653], ["Te", 0.641, 0.5162, 0.9932], ["Te", 0.638, 0.5163, 0.14], ["Mo", 0.9868, 0.3491, 0.0671], ["Te", 0.6406, 0.0183, 0.9918], ["Te", 0.6394, 0.0151, 0.1387], ["Hf", 0.4003, 0.0739, 0.6806], ["O", 0.0467, 0.1387, 0.3509], ["O", 0.9717, 0.3547, 0.3691], ["O", 0.5269, 0.2915, 0.4826], ["O", 0.9806, 0.2538, 0.4509], ["Hf", 0.4478, 0.0881, 0.4499], ["Hf", 0.8125, 0.089, 0.6256], ["O", 0.8924, 0.8705, 0.7299], ["Hf", 0.9499, 0.0547, 0.7324], ["Hf", 0.2491, 0.5411, 0.6543], ["Hf", 0.4743, 0.9521, 0.5781], ["O", 0.9201, 0.9862, 0.4462], ["O", 0.8323, 0.7618, 0.5414], ["Hf", 0.1747, 0.9352, 0.5271], ["O", 0.5099, 0.54, 0.3539], ["O", 0.717, 0.7978, 0.3869], ["O", 0.4233, 0.9051, 0.6662], ["Hf", 0.5707, 0.8802, 0.6962], ["O", 0.1715, 0.2411, 0.5255], ["O", 0.0704, 0.6457, 0.4187], ["Hf", 0.2319, 0.1387, 0.3583], ["O", 0.424, 0.5322, 0.6581], ["O", 0.2631, 0.9076, 0.4469], ["O", 0.4325, 0.057, 0.8589], ["O", 0.329, 0.6741, 0.36], ["Hf", 0.9069, 0.9572, 0.3593], ["O", 0.9089, 0.7436, 0.6519], ["O", 0.9014, 0.7703, 0.386], ["O", 0.2532, 0.4577, 0.7282], ["O", 0.0303, 0.4939, 0.5242], ["O", 0.067, 0.4227, 0.6368], ["O", 0.2787, 0.1954, 0.8063], ["O", 0.1253, 0.0625, 0.7164], ["O", 0.6236, 0.5449, 0.716], ["O", 0.6973, 0.6368, 0.6173], ["O", 0.7344, 0.4818, 0.5372], ["Hf", 0.8605, 0.631, 0.5843], ["O", 0.5734, 0.9764, 0.7637], ["O", 0.5826, 0.1749, 0.7068], ["O", 0.6033, 0.3772, 0.6327], ["Hf", 0.3682, 0.553, 0.393], ["O", 0.463, 0.1132, 0.6068], ["O", 0.3869, 0.6994, 0.7097], ["Hf", 0.6865, 0.7901, 0.5667], ["Hf", 0.7913, 0.2106, 0.3936], ["O", 0.568, 0.3013, 0.7918], ["Hf", 0.088, 0.817, 0.4023], ["O", 0.1519, 0.3057, 0.8595], ["O", 0.7323, 0.6032, 0.4477], ["O", 0.4948, 0.9466, 0.4186], ["Hf", 0.406, 0.6357, 0.5144], ["O", 0.3771, 0.5589, 0.8155], ["O", 0.6133, 0.7517, 0.7365], ["Hf", 0.0312, 0.4783, 0.4423], ["O", 0.0413, 0.7258, 0.5561], ["Hf", 0.7435, 0.7282, 0.69], ["Hf", 0.4079, 0.4052, 0.2937], ["O", 0.5188, 0.0737, 0.5186], ["O", 0.1302, 0.5792, 0.7201], ["Hf", 0.9556, 0.4439, 0.6929], ["O", 0.0348, 0.8565, 0.473], ["O", 0.8313, 0.2572, 0.6522], ["O", 0.2778, 0.5658, 0.5734], ["O", 0.775, 0.049, 0.7099], ["Hf", 0.1035, 0.3063, 0.3831], ["O", 0.8961, 0.0697, 0.8103], ["O", 0.088, 0.2242, 0.7601], ["Hf", 0.4605, 0.5723, 0.738], ["Hf", 0.913, 0.3639, 0.5785], ["Hf", 0.1063, 0.17, 0.596], ["O", 0.0975, 0.962, 0.3599], ["O", 0.7364, 0.2709, 0.5563], ["O", 0.5346, 0.3515, 0.2897], ["Hf", 0.7011, 0.6205, 0.3648], ["Hf", 0.521, 0.4839, 0.6101], ["O", 0.9086, 0.5065, 0.6225], ["O", 0.7349, 0.0715, 0.4655], ["O", 0.2153, 0.6883, 0.635], ["O", 0.2645, 0.4144, 0.3384], ["Hf", 0.0588, 0.8817, 0.6894], ["Hf", 0.8942, 0.1006, 0.4945], ["O", 0.7576, 0.6489, 0.2925], ["O", 0.9519, 0.2158, 0.568], ["O", 0.2788, 0.223, 0.2919], ["Hf", 0.5738, 0.2693, 0.5637], ["O", 0.7783, 0.0354, 0.3719], ["O", 0.4008, 0.2326, 0.6976], ["Hf", 0.3283, 0.3725, 0.8401], ["O", 0.8421, 0.3854, 0.4446], ["O", 0.6948, 0.8393, 0.6464], ["Hf", 0.6434, 0.9014, 0.4256], ["Hf", 0.5998, 0.3591, 0.7175], ["O", 0.2249, 0.9226, 0.6591], ["O", 0.1187, 0.0165, 0.5816], ["Hf", 0.1726, 0.6697, 0.5574], ["Hf", 0.5856, 0.2701, 0.3435], ["O", 0.0861, 0.7719, 0.7333], ["O", 0.4694, 0.7252, 0.4396], ["Hf", 0.5105, 0.2435, 0.8612], ["O", 0.4042, 0.1529, 0.3769], ["O", 0.3903, 0.4842, 0.4701], ["Hf", 0.2455, 0.784, 0.7057], ["O", 0.2446, 0.2544, 0.417], ["O", 0.9405, 0.3062, 0.7411], ["Hf", 0.2532, 0.259, 0.723], ["O", 0.5122, 0.8136, 0.553], ["O", 0.6827, 0.2954, 0.8843], ["O", 0.4086, 0.3962, 0.7649], ["O", 0.419, 0.5064, 0.2322], ["Hf", 0.3318, 0.2938, 0.4907], ["O", 0.6737, 0.439, 0.3789], ["O", 0.2256, 0.2861, 0.6466], ["O", 0.5333, 0.6103, 0.5548], ["Hf", 0.2277, 0.572, 0.7858], ["O", 0.4426, 0.352, 0.8864], ["Hf", 0.0019, 0.2781, 0.8151], ["O", 0.6934, 0.8244, 0.4864], ["O", 0.2702, 0.6891, 0.4892], ["O", 0.7937, 0.2166, 0.8178], ["Hf", 0.7434, 0.1947, 0.7372], ["O", 0.6263, 0.0011, 0.6271], ["O", 0.3015, 0.106, 0.4939], ["O", 0.1897, 0.4713, 0.4271], ["O", 0.2375, 0.8301, 0.3541], ["O", 0.0774, 0.4636, 0.8237], ["O", 0.2872, 0.8673, 0.5562], ["O", 0.6258, 0.2113, 0.4184], ["O", 0.9643, 0.083, 0.6526], ["O", 0.292, 0.7578, 0.7952], ["O", 0.8756, 0.9121, 0.2847], ["O", 0.7803, 0.3897, 0.7247], ["O", 0.4334, 0.3408, 0.5612], ["O", 0.8117, 0.985, 0.5614], ["Hf", 0.4214, 0.9384, 0.8056], ["O", 0.7168, 0.2294, 0.327], ["O", 0.3384, 0.9695, 0.7496], ["Hf", 0.7039, 0.4232, 0.4587], ["Hf", 0.8383, 0.7918, 0.4631], ["Hf", 0.3283, 0.7844, 0.4171], ["H", 0.8921, 0.9533, 0.2512], ["H", 0.3773, 0.5552, 0.2323], ["H", 0.2261, 0.7748, 0.325], ["H", 0.808, 0.7321, 0.2774], ["H", 0.205, 0.123, 0.8202], ["H", 0.7233, 0.3094, 0.9183], ["H", 0.7548, 0.2481, 0.8439], ["H", 0.8098, 0.0253, 0.8219]]}, "definitions": "The barrier for holes is the channel's valence edge less the insulator's, and that for electrons is the insulator's conduction edge less the channel's. By our own rule, the glass's valence edge passes over one filled level for every 20 anions, which in oxides usually puts it 0.2 to 0.7 eV under the highest, and with nitrogen can put it further. Its conduction edge passes over up to as many empty levels that are spread over fewer than ten atoms.", "run_times": ["r²SCAN and HSE06 on the channel in our DFT code, 2 runs (3 to 12 atoms): 17 to 235 s each on 16 vCPUs (AMD EPYC, Intel Xeon).", "melt, quench and vibrations of the glass with PET-MAD, 6 runs (99 atoms): 858 to 1,550 s each on 4 vCPUs (AMD EPYC, Intel Xeon).", "r²SCAN relaxation of the glass in our DFT code, 6 runs (99 atoms): 121 to 575 s each on 16 vCPUs (AMD EPYC, Intel Xeon).", "levels of the glass in our DFT code, once with HSE06 and twice with dielectric-dependent PBE0, 6 runs (99 atoms): 457 to 883 s each on 16 vCPUs (AMD EPYC, Intel Xeon).", "melt and quench of the film with PET-MAD, 16 runs (147 atoms): 1,958 to 2,576 s each on 4 vCPUs (AMD EPYC).", "relaxation of the sheet on the film with PET-MAD and D3, 16 runs (183 atoms): 486 to 861 s each on 4 vCPUs (AMD EPYC).", "r²SCAN+rVV10 relaxation of the stack in our DFT code, 16 runs (183 atoms): 149 to 481 s each on 16 vCPUs (AMD EPYC, Intel Xeon)."]}